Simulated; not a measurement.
{"property": "adsorption energy", "adsorbate": "Hf(OtBu)4", "adsorbate_name": "tetrakis(tert-butoxo)hafnium", "adsorbate_formula": "C16H36HfO4", "surface": "TiN(111), with a full layer of O in the places of the next N, and H on one O in three", "series": ["Adsorption of compounds of Hf on TiN(111), with a full layer of O in the places of the next N, and H on one O in three, changing the ligands", "Adsorption of Hf(OtBu)4 on the metals, nitrides and oxides that meet in selective deposition, changing the surface", "Adsorption of Hf(OtBu)4 on TiN(111), changing how the surface is ended"], "definition": "The energy of the slab with one adsorbate, less those of the relaxed clean slab and the free adsorbate, so that a negative one means binding. It has no zero-point, thermal or spin–orbit term.", "method": "Plane-wave PAW DFT, with a dipole correction and Gaussian smearing of 0.2 eV, extrapolated to none. r²SCAN+rVV10 relaxed the slabs at a cutoff of 570 eV with a shifted 2×2 mesh, and their energies are single points with a shifted 3×3 mesh. rev-vdW-DF2 and vdW-DF2 each relaxed the lowest structure and its references again, with no search of its own (so a looser form may be lower in it) and with the slab scaled to its own lattice, at 510 eV (570 for vdW-DF2). The free adsorbate is in a box, at Γ with 0.01 eV of smearing, relaxed from a conformer that the learned potential OrbMol chose. The DFT code's cutoffs are the middle of a smooth edge, and its single points have its search for lower electronic states. The slab's runs have no spin.", "slab": "The slab was cut from the bulk crystal, with 7 atomic layers, of which 4 are Ti. The lowest 3 are held at the bulk's places. A held layer of O covers its back. Its pattern was then repeated in a wider cell. Its cell has 84 Ti, 63 N, 42 O and 7 H, and one adsorbate on one side, which is 0.62 per nm².", "search": "The learned potential PET-MAD with D3 and another learned potential proposed poses from 240 starts and 48 further moves. DFT took a few steps in 10 trials, and went on to relax 3. The search was for the whole molecule, and didn't look for its reactions, whose products may lie much lower. Starts were put in contact, so a barrier may lie between the gas and a structure here.", "known_errors": "This sort of face wasn't checked against measurements. On others r²SCAN+rVV10 mostly bound small adsorbates too strongly, with mean errors of 23% for atoms, radicals and CO on bare metals, 31% for other molecules there and 41% on bare conducting compounds. Against the RPA on its own structures, on Cu, Ru, Mo and TiN, r²SCAN+rVV10 bound molecules more strongly by 0.42 eV on average (44%, in 38 cases), and atoms and radicals by 0.45 eV (12%, in 17). rev-vdW-DF2 did so by 21% and 13%. In 70 random cases, two searches that were at least as thorough as this one differed by over 0.05 eV in five (by up to 1.2 eV, or about 50%), and in a sixth only one of them found a minimum with the molecule whole. So a lower structure is missed in a few per cent or more. In 25 cases, 1.3 to 2 times the area moved the energy by 0.02 eV on average (1%), and 0.19 at most. On ten metallic faces two more held layers moved CO's and O's energies by 0.06 eV on average (2%), and by 0.13 at most.", "notes": ["The full, ordered layer is an idealised ending."], "adsorption_energy_eV": {"r²SCAN+rVV10": -1.73, "rev-vdW-DF2": -1.28, "vdW-DF2": -0.96}, "agreement": "The 3 functionals agree on the sign. They span 0.77 eV, or 45% of r²SCAN+rVV10's value.", "lower_product_from_another_start": {"about": "So in r²SCAN+rVV10 the whole adsorbate is at best metastable. The barrier to this wasn't calculated and may be high, and other products may lie lower.", "binding": "It has become C16H38HfO4 (with H2 from the slab, bonded to the surface's O). Within the slab 2 O–H bonds opened.", "energy_from_the_same_zero_eV": {"r²SCAN+rVV10": -2.34, "rev-vdW-DF2": -1.91, "vdW-DF2": -1.7}}, "log10_of_the_desorption_rate_per_s": {"about": "Only an estimate, which takes the binding energy for the barrier. Its prefactor of 1e16 per second is assumed, and could be off by two or three powers of ten. Each 0.1 eV of error in the energy is about another, and r²SCAN+rVV10 mostly binds too strongly, so the true rate is probably higher, and may lie outside the range. A reaction may come first.", "150 °C": {"r²SCAN+rVV10": -5, "range_over_the_functionals": [-5, 5]}, "300 °C": {"r²SCAN+rVV10": 1, "range_over_the_functionals": [1, 8]}}, "in_r²SCAN+rVV10": {"geometry": {"about": "A bond here is a distance within 0.4 Å of the sum of two covalent radii, or 0.3 Å with H.", "binding": "Its Hf is bonded to 1 O of the surface. It accepts 3 hydrogen bonds.", "bonds_to_the_surface": {"adsorbate Hf (which had bonds to 4 O) to surface O (which had bonds to 3 Ti)": {"ang": [2.32], "bond_index_ICOBI": [0.4]}}, "hydrogen_bonds_ang": [{"surface O–H···O": 1.48}, {"surface O–H···O": 1.49}, {"surface O–H···O": 1.49}], "height_of_its_lowest_O_over_the_outermost_O_ang": 2.34, "its_most_changed_bonds_free_and_adsorbed_ang": {"Hf–O": [[1.92, 2.024], [1.919, 2.023], [1.919, 2.023], [1.919, 1.979]], "C–O": [[1.41, 1.459], [1.412, 1.459], [1.412, 1.458], [1.412, 1.451]], "C–H": [[1.092, 1.082], [1.092, 1.082], [1.091, 1.082], [1.092, 1.087]]}, "largest_move_in_the_slab_but_for_H_ang": {"O": 0.24}, "shortest_distance_to_its_periodic_images_ang": 4.89}, "parts_of_the_energy_eV": {"straining_the_slab": 0.87, "straining_the_adsorbate": 1.75, "between_its_periodic_images_without_the_slab": -0.02, "joining_the_two_in_those_shapes": -4.33}, "rVV10's_term_within_the_whole_eV": -1.34, "bader_charges_e": {"net_on_the_adsorbate's_atoms": 0.12, "at_its_closest_bonds_before_and_after": {"adsorbate Hf (which had bonds to 4 O)": [2.64, 2.69], "surface O (which had bonds to 3 Ti)": [-1.23, -1.35]}}, "dipole_of_the_free_adsorbate_debye": 0.23, "work_function_clean_and_covered_eV": [3.53, 3.08], "other_relaxed_structures": [{"binding": "No atom of it is within bonding distance of the surface, and it has no ordinary hydrogen bond.", "energy_from_the_same_zero_eV": -1.26}], "structure": {"about": "In Å, from the slab's nearest atom, with z along the outward normal.", "cell_ang": [[13.688, 0.0, 0.0], [-6.844, 11.855, 0.0], [0.0, 0.0, 34.0]], "adsorbate": ["Hf -0.85 2.49 1.52", "C 0.57 2.67 5.51", "C -0.85 2.49 4.95", "C -1.71 3.63 5.51", "C -1.41 1.18 5.51", "O -0.85 2.49 3.50", "H 0.51 2.65 6.60", "H 1.24 1.86 5.21", "H 1.01 3.61 5.21", "H -1.34 4.61 5.21", "H -1.67 3.59 6.60", "H -2.75 3.54 5.21", "H -2.44 1.00 5.20", "H -1.39 1.23 6.60", "H -0.80 0.32 5.21", "C -3.33 4.78 2.78", "C -3.84 3.44 2.26", "C -5.15 3.67 1.52", "C -4.09 2.38 3.32", "O -2.82 2.92 1.35", "H -2.34 4.67 3.23", "H -3.25 5.47 1.95", "H -4.00 5.20 3.53", "H -5.90 3.99 2.24", "H -5.06 4.45 0.76", "H -5.51 2.76 1.05", "H -4.54 1.50 2.84", "H -3.16 2.08 3.78", "H -4.78 2.75 4.08", "C 2.33 5.60 1.52", "C 1.47 4.59 2.26", "C 2.36 3.48 2.78", "C 0.69 5.35 3.32", "O 0.51 3.98 1.35", "H 3.00 6.09 2.24", "H 2.95 5.13 0.75", "H 1.72 6.38 1.05", "H 2.92 3.06 1.94", "H 1.77 2.68 3.23", "H 3.07 3.85 3.52", "H 1.35 5.76 4.08", "H 0.16 6.18 2.84", "H -0.04 4.70 3.79", "C 0.88 -0.24 3.31", "C -0.16 -0.56 2.26", "C -1.57 -0.80 2.79", "C 0.30 -1.81 1.51", "O -0.24 0.57 1.35", "H 0.92 -1.02 4.08", "H 1.86 -0.18 2.84", "H 0.67 0.71 3.79", "H -1.58 -1.60 3.53", "H -2.21 -1.10 1.95", "H -1.98 0.10 3.23", "H 0.41 -2.62 2.24", "H 1.27 -1.65 1.04", "H -0.42 -2.12 0.76"], "nearest_atoms_of_the_slab": ["H 0.00 0.00 0.00", "H 0.87 4.49 0.00", "H -3.45 3.00 0.00", "O 4.03 4.19 -1.04", "O -4.77 5.89 -1.04", "O -0.86 2.50 -0.80", "O -1.84 -2.58 -1.04", "O 0.11 -0.30 -0.98", "O 1.07 4.74 -0.98", "O -3.76 3.06 -0.98", "O 3.06 7.02 -1.05", "O 1.10 -3.16 -1.05", "O -6.74 3.63 -1.05", "O 3.05 -0.89 -1.03", "O -5.74 0.81 -1.03", "O 0.12 7.57 -1.03", "Ti 1.46 -1.49 -2.04", "Ti -5.48 2.48 -2.04", "Ti 1.43 6.51 -2.04", "Ti 4.28 5.86 -2.07", "Ti -0.52 -3.63 -2.07", "Ti -6.34 5.27 -2.07", "Ti 2.44 3.59 -2.05", "Ti -3.46 4.82 -2.05", "Ti -1.58 -0.91 -2.05", "O 2.07 1.94 -1.03", "H 5.01 1.37 0.04", "O -1.84 5.31 -1.03"]}}, "as_the_other_functionals_relaxed_it": {"rev-vdW-DF2": {"lattice_longer_by_percent": 0.1, "bond_from_its_Hf_to_O_ang": 2.36}, "vdW-DF2": {"lattice_longer_by_percent": 2.5, "bond_from_its_Hf_to_O_ang": 2.66}}, "orbital_levels_from_the_vacuum_eV": {"about": "An empty level within 1.2 eV of the vacuum is left out.", "r²SCAN+rVV10": {"free_adsorbate": {"highest_filled": -6.15}}}, "runs_below": "They are those on the slab with its adsorbate, and any that ran out of memory. The references' had like inputs, and are left out with their warnings. The first steps were stopped after six on purpose, which the DFT code can call a failure.", "run_times": ["run in the DFT code that needed more memory, 3 runs: 52 to 543 s each on 8 vCPUs (AMD EPYC).", "relaxations with a learned potential, and not DFT (253 atoms): 80 s on one shared H100.", "search for poses with the learned potential PET-MAD-S 1.6.0 and D3 (253 atoms): 4,881 s on 16 vCPUs (AMD EPYC).", "r²SCAN+rVV10 first steps from several poses in the DFT code, 3 runs (253 atoms): 1,349 to 2,348 s each on 16 vCPUs (AMD EPYC).", "r²SCAN+rVV10 relaxation, 3 runs (253 atoms): 205 to 1,305 s each on 16 vCPUs (AMD EPYC).", "r²SCAN+rVV10 single point, 3 runs (253 atoms): 516 to 1,123 s each on 32 vCPUs (AMD EPYC).", "rev-vdW-DF2 relaxation, 2 runs (253 atoms): 775 to 1,599 s each on 16 vCPUs (AMD EPYC).", "rev-vdW-DF2 single point, 2 runs (253 atoms): 197 to 204 s each on 32 vCPUs (AMD EPYC).", "vdW-DF2 relaxation, 2 runs (253 atoms): 1,142 to 2,314 s each on 16 vCPUs (AMD EPYC).", "vdW-DF2 single point, 2 runs (253 atoms): 248 to 250 s each on 32 vCPUs (AMD EPYC)."]}